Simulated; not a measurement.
{"material": "amorphous SiO₂/largely crystalline HfO₂ with an oxide layer of 75% V and 25% W", "family": "dipole layers between amorphous silica and largely crystalline hafnia", "design": {"dopant": "W", "codopant": "V", "share": 75}, "added_cations_1e14_per_cm2": {"V": 5.44, "W": 1.81}, "method": "Learned potentials made this structure. NEP89 quenched the two films, and PET-MAD relaxed them, and then, with every mass set to 25 u, melted the middle of the stack at 5000 K, held it at 3200 K for 4.5 ps, cooled it to 1400 K in 9 ps and then to 100 K, and relaxed it. r²SCAN at 500 eV (PAW, Γ point, dipole correction) then relaxed it for up to 12 steps, towards 0.12 eV/Å. Atoms tagged 0 stayed where the potentials put them, and those tagged 2 moved as one body. The undoped stacks' and crystalline oxides' values were calculated beforehand in the DFT code, with the same PAW files. A threshold shift is the vacuum step of a blank, which is the same stack with a layer of HfO₂, less this stack's.", "check_against_measurements": "This method missed its check: for six elements, differences between mean shifts were 0.32 V off, where 0.25 was allowed and predicting no change gives 0.44. That supports a large change's direction, and not its size. The other quantities are unchecked. No measured shift was compared for V. No measured shift was compared for W.", "limits": "There is no silicon channel, gate metal or fixed charge, and the layer was put at the interface by hand. The potentials have no explicit long-range electrostatics. PET-MAD's energies favour large dipoles more than r²SCAN's do, so it probably exaggerates differences between layers. The slab's free faces can set its gap. The melt's height is fixed by an assumed volume for each oxide, which the added thickness mostly repeats.", "note": "This is one small glass. Its step scatters from glass to glass by 0.6 to 1.2 V, depending on the layer, so only the mean of many is a prediction. A state's shares are as the DFT code divides it among the atoms, and another division would give other shares.", "zero_of_the_shifts": "The blank only adds HfO₂ to HfO₂, which should shift nothing, yet its vacuum step lies 0.26 ± 0.05 V from that of the stack with no layer, for an unknown cause. So the zero of these shifts is unsure by about that much, and those from the blank were mostly more negative than the measured ones. This layer's mean shift is negative from the blank and positive from the stack with no layer, so the calculation doesn't show which way it moves a threshold.", "threshold_shift_of_all_cells_V": {"mean": -0.19, "standard_error": 0.072, "cells": 119, "mean_from_the_stack_with_no_layer": 0.081}, "r2SCAN": {"vacuum_step_hafnia_less_silica_eV": -2.18, "slab_gap_eV": 2.235, "highest_filled_state_shares": {"O": 0.96, "Si": 0.03, "Hf": 0.01, "V": 0.0, "W": 0.0}, "lowest_empty_state_shares": {"O": 0.24, "Si": 0.0, "Hf": 0.02, "V": 0.72, "W": 0.02}, "threshold_shift_V": 0.503, "largest_force_left_eV_per_angstrom": 0.154, "dopants": {"V": {"effective_coordination_number": 3.64, "oxygen_bond_angstrom": 1.703, "share_of_its_oxygens_on_Si": 0.0, "share_of_its_oxygens_on_Hf": 0.55}, "W": {"effective_coordination_number": 3.94, "oxygen_bond_angstrom": 1.789, "share_of_its_oxygens_on_Si": 0.0, "share_of_its_oxygens_on_Hf": 0.56}}, "Si_O_Si_bridges": 47, "oxygens_on_one_Si": 2, "O_O_bonds": 0}, "structure_from_the_learned_potentials": {"cell_angstrom": [10.5, 10.5, 30.0], "elements": "O O O O Si O O Si Si Si O O Si O O O O Si Si O O O O O Si Si O Si O O O O O Si Si Si O Si Si Si Si O O O O O O Si O O O O O O O O O O Si Si Si O O Si O O Si O O O Si O O O Hf O O Hf O O O Hf O O Hf O Hf Hf O O O O Hf Hf Hf O O O Hf Hf O O O O O O O Hf Hf Hf Hf O O Hf Hf O O O O Hf O O Hf Hf O Hf O Hf O O O Hf O O O O O O Hf O O O O O O V O O V O O O V O O O O O O O V W W V O O V O O O O O O", "tags": "01001011111001110110111010011010100000000111001001101010000100000110111021211212122221222112111221122222221111111222111112112112121212122222121111111111111111111111111111111", "positions_angstrom": [[6.782, 2.084, 7.347], [9.545, 8.362, 10.598], [2.41, 1.189, 8.144], [6.141, 0.869, 5.107], [1.379, 6.396, 11.676], [6.708, 7.78, 6.375], [4.99, 7.506, 11.92], [0.05, 1.003, 11.325], [10.3, 5.262, 9.609], [6.284, 8.455, 11.821], [2.498, 3.312, 11.894], [4.824, 8.987, 5.228], [7.979, 6.825, 6.793], [4.864, 2.04, 11.808], [4.786, 6.068, 9.758], [0.859, 6.352, 10.15], [10.348, 5.186, 8.029], [2.497, 0.334, 9.531], [8.471, 7.431, 9.779], [9.706, 1.882, 7.749], [1.491, 0.972, 10.598], [2.342, 8.272, 16.306], [8.831, 5.852, 10.062], [5.014, 4.557, 7.544], [5.246, 0.75, 10.907], [10.426, 5.354, 6.413], [1.465, 5.712, 5.961], [0.909, 3.648, 11.757], [2.124, 9.305, 9.173], [2.702, 5.34, 8.239], [0.271, 3.847, 10.251], [10.083, 3.88, 5.857], [6.077, 1.293, 17.306], [9.359, 0.531, 8.584], [7.016, 2.098, 5.734], [4.957, 0.007, 5.835], [5.346, 5.989, 5.285], [6.513, 0.741, 8.204], [1.21, 9.049, 7.867], [5.143, 7.518, 5.895], [9.977, 2.309, 6.203], [7.083, 7.901, 10.494], [10.354, 10.215, 12.272], [0.683, 5.116, 12.462], [9.336, 6.486, 5.918], [7.905, 10.429, 8.222], [3.921, 0.206, 10.207], [2.366, 6.455, 7.112], [0.948, 1.643, 5.868], [5.936, 10.028, 11.689], [6.201, 1.216, 9.697], [7.331, 5.355, 6.983], [9.449, 7.974, 13.336], [8.602, 1.874, 5.394], [3.978, 3.577, 9.788], [1.222, 7.476, 7.657], [6.362, 3.542, 5.334], [3.753, 7.246, 6.758], [2.174, 0.802, 6.548], [4.476, 6.117, 11.36], [5.979, 4.816, 6.264], [10.334, 9.829, 8.143], [5.356, 10.391, 7.433], [4.13, 4.898, 8.86], [1.809, 9.721, 6.52], [2.924, 6.117, 11.664], [4.049, 3.386, 11.417], [3.577, 0.885, 5.727], [9.433, 0.941, 10.149], [4.908, 4.664, 11.985], [10.198, 8.621, 12.08], [8.545, 7.534, 8.113], [7.534, 5.604, 23.066], [10.267, 4.177, 18.302], [2.283, 6.723, 23.363], [10.32, 7.31, 18.965], [8.494, 5.682, 17.216], [9.285, 1.471, 23.364], [4.806, 4.078, 18.67], [7.532, 8.13, 22.874], [9.113, 6.874, 21.146], [4.033, 4.139, 24.463], [4.024, 2.883, 22.88], [5.783, 8.096, 24.826], [2.282, 1.474, 23.364], [9.281, 4.189, 20.915], [5.785, 6.722, 23.358], [4.032, 9.388, 24.461], [2.286, 5.289, 24.893], [9.398, 1.692, 21.247], [8.526, 0.372, 14.641], [0.53, 8.129, 22.877], [7.53, 8.349, 20.704], [2.255, 0.756, 19.254], [5.997, 0.421, 19.343], [5.786, 5.288, 24.887], [0.531, 2.88, 22.882], [3.389, 9.914, 20.04], [7.539, 3.152, 20.799], [5.784, 1.472, 23.363], [9.284, 2.844, 24.835], [2.28, 8.096, 24.832], [5.783, 0.036, 24.89], [2.284, 0.038, 24.891], [4.032, 0.357, 23.071], [7.532, 2.88, 22.879], [2.287, 3.35, 19.317], [8.058, 7.584, 14.644], [9.281, 5.661, 19.334], [0.458, 3.109, 20.766], [4.091, 8.248, 20.743], [0.724, 9.918, 19.618], [7.716, 9.732, 19.107], [0.533, 9.385, 24.462], [7.534, 9.384, 24.46], [9.284, 0.034, 24.891], [0.861, 10.478, 15.047], [9.232, 9.447, 21.079], [5.848, 6.952, 21.294], [5.697, 5.631, 19.74], [4.797, 6.816, 16.588], [7.534, 0.355, 23.073], [0.362, 8.17, 20.638], [4.163, 3.001, 20.699], [9.282, 8.093, 24.829], [9.31, 0.379, 19.626], [2.294, 1.849, 21.189], [7.535, 4.138, 24.459], [5.73, 1.664, 21.141], [9.282, 5.287, 24.889], [5.794, 4.168, 21.189], [0.534, 4.136, 24.466], [2.751, 5.86, 15.151], [5.782, 2.847, 24.831], [6.892, 8.262, 13.291], [0.534, 0.353, 23.072], [0.535, 5.602, 23.073], [2.282, 2.847, 24.836], [9.285, 6.721, 23.36], [4.025, 8.132, 22.877], [0.296, 1.853, 19.12], [4.032, 5.606, 23.072], [2.33, 5.798, 17.859], [2.454, 0.38, 17.318], [2.234, 7.454, 21.117], [10.256, 2.723, 17.39], [7.64, 1.737, 19.385], [7.443, 4.664, 19.369], [3.066, 6.672, 16.457], [8.991, 3.257, 16.148], [3.834, 2.692, 16.21], [6.321, 3.971, 16.446], [7.934, 4.621, 16.094], [7.916, 5.568, 14.661], [4.266, 1.704, 19.005], [1.147, 7.896, 12.193], [7.014, 7.183, 18.949], [1.066, 2.7, 16.538], [3.594, 5.116, 20.566], [4.481, 7.172, 19.079], [5.87, 7.906, 17.62], [5.124, 2.796, 17.299], [9.685, 10.323, 15.756], [2.323, 5.047, 19.41], [9.539, 0.784, 17.325], [3.685, 10.266, 14.951], [2.435, 9.98, 15.86], [6.911, 8.122, 16.319], [5.28, 9.404, 17.967], [9.395, 8.598, 15.999], [0.894, 5.198, 20.341], [5.842, 9.467, 20.815], [0.073, 2.34, 12.265]]}, "structure_after_r2SCAN": {"cell_angstrom": [10.5, 10.5, 30.0], "elements": "O O O O Si O O Si Si Si O O Si O O O O Si Si O O O O O Si Si O Si O O O O O Si Si Si O Si Si Si Si O O O O O O Si O O O O O O O O O O Si Si Si O O Si O O Si O O O Si O O O Hf O O Hf O O O Hf O O Hf O Hf Hf O O O O Hf Hf Hf O O O Hf Hf O O O O O O O Hf Hf Hf Hf O O Hf Hf O O O O Hf O O Hf Hf O Hf O Hf O O O Hf O O O O O O Hf O O O O O O V O O V O O O V O O O O O O O V W W V O O V O O O O O O", "tags": "01001011111001110110111010011010100000000111001001101010000100000110111021211212122221222112111221122222221111111222111112112112121212122222121111111111111111111111111111111", "positions_angstrom": [[6.782, 2.084, 7.347], [9.649, 8.388, 10.537], [2.41, 1.189, 8.144], [6.141, 0.869, 5.107], [1.476, 6.415, 11.681], [6.708, 7.78, 6.375], [5.28, 7.323, 12.083], [0.032, 1.013, 11.329], [10.363, 5.279, 9.61], [6.378, 8.476, 11.836], [2.512, 3.299, 11.897], [4.824, 8.987, 5.228], [7.979, 6.825, 6.793], [4.852, 2.004, 11.81], [4.794, 6.054, 9.789], [0.973, 6.326, 10.15], [10.348, 5.186, 8.029], [2.472, 0.334, 9.522], [8.54, 7.454, 9.769], [9.706, 1.882, 7.749], [1.468, 0.955, 10.603], [2.358, 8.981, 15.698], [8.917, 5.892, 10.094], [5.014, 4.557, 7.544], [5.224, 0.741, 10.876], [10.426, 5.354, 6.413], [1.465, 5.712, 5.961], [0.932, 3.658, 11.754], [2.117, 9.301, 9.175], [2.702, 5.34, 8.239], [0.306, 3.856, 10.25], [10.083, 3.88, 5.857], [5.877, 2.045, 16.942], [9.359, 0.531, 8.584], [7.016, 2.098, 5.734], [4.957, 0.007, 5.835], [5.346, 5.989, 5.285], [6.513, 0.741, 8.204], [1.21, 9.049, 7.867], [5.143, 7.518, 5.895], [9.977, 2.309, 6.203], [7.181, 7.952, 10.511], [10.332, 10.219, 12.292], [0.76, 5.137, 12.46], [9.336, 6.486, 5.918], [7.905, 10.429, 8.222], [3.901, 0.239, 10.165], [2.366, 6.455, 7.112], [0.948, 1.643, 5.868], [5.832, 9.97, 11.62], [6.205, 1.219, 9.698], [7.331, 5.355, 6.983], [9.535, 7.882, 13.253], [8.602, 1.874, 5.394], [3.975, 3.572, 9.786], [1.222, 7.476, 7.657], [6.362, 3.542, 5.334], [3.753, 7.246, 6.758], [2.174, 0.802, 6.548], [4.573, 6.074, 11.409], [5.979, 4.816, 6.264], [10.334, 9.829, 8.143], [5.356, 10.391, 7.433], [4.13, 4.898, 8.86], [1.809, 9.721, 6.52], [3.033, 6.21, 11.749], [4.056, 3.353, 11.41], [3.577, 0.885, 5.727], [9.417, 0.937, 10.156], [4.936, 4.597, 11.997], [10.27, 8.617, 12.031], [8.545, 7.534, 8.113], [7.4, 6.387, 22.682], [10.08, 4.977, 17.892], [2.148, 7.506, 22.979], [10.151, 8.087, 18.55], [8.337, 6.513, 16.553], [9.15, 2.255, 22.98], [4.607, 4.83, 18.324], [7.398, 8.913, 22.49], [8.981, 7.632, 20.755], [3.898, 4.923, 24.079], [3.89, 3.666, 22.496], [5.648, 8.879, 24.442], [2.148, 2.258, 22.98], [9.12, 4.979, 20.468], [5.65, 7.505, 22.974], [3.897, 10.172, 24.077], [2.151, 6.072, 24.509], [9.259, 2.48, 20.86], [8.548, 1.25, 14.239], [0.395, 8.913, 22.493], [7.396, 9.108, 20.339], [2.118, 1.49, 18.9], [5.853, 1.171, 18.966], [5.651, 6.071, 24.502], [0.396, 3.664, 22.498], [3.277, 10.675, 19.676], [7.409, 3.897, 20.393], [5.649, 2.255, 22.979], [9.149, 3.628, 24.45], [2.146, 8.88, 24.448], [5.648, 0.819, 24.505], [2.149, 0.821, 24.506], [3.898, 1.14, 22.687], [7.398, 3.663, 22.495], [2.118, 4.173, 18.944], [8.193, 7.891, 14.639], [9.055, 6.466, 18.888], [0.312, 3.914, 20.385], [3.972, 8.997, 20.36], [0.596, 10.679, 19.283], [7.572, 10.476, 18.741], [0.398, 10.168, 24.077], [7.399, 10.168, 24.076], [9.149, 0.818, 24.507], [0.871, 11.324, 14.681], [9.101, 10.203, 20.703], [5.721, 7.702, 20.912], [5.586, 6.364, 19.344], [4.798, 7.563, 16.232], [7.399, 1.138, 22.688], [0.222, 8.905, 20.238], [4.017, 3.783, 20.325], [9.148, 8.876, 24.445], [9.178, 1.12, 19.246], [2.156, 2.634, 20.806], [7.4, 4.921, 24.075], [5.587, 2.441, 20.748], [9.147, 6.07, 24.504], [5.677, 4.934, 20.802], [0.399, 4.92, 24.082], [2.773, 6.427, 14.899], [5.647, 3.631, 24.447], [7.059, 8.61, 13.289], [0.399, 1.137, 22.687], [0.4, 6.385, 22.688], [2.147, 3.63, 24.452], [9.15, 7.504, 22.975], [3.89, 8.915, 22.493], [0.162, 2.634, 18.758], [3.897, 6.389, 22.688], [2.241, 6.69, 17.548], [2.345, 1.0, 16.997], [2.105, 8.214, 20.711], [10.121, 3.462, 17.063], [7.505, 2.466, 18.998], [7.278, 5.34, 18.875], [3.054, 7.411, 16.085], [8.772, 3.824, 15.87], [3.601, 3.404, 15.865], [6.074, 4.711, 16.104], [7.721, 5.173, 15.697], [7.691, 5.874, 14.195], [4.096, 2.468, 18.643], [1.234, 7.936, 12.148], [7.002, 7.867, 18.616], [0.909, 3.455, 16.176], [3.456, 5.901, 20.222], [4.427, 7.944, 18.702], [5.821, 8.672, 17.279], [4.893, 3.523, 16.954], [9.671, 11.118, 15.338], [2.183, 5.869, 19.064], [9.489, 1.476, 16.972], [3.689, 11.144, 14.642], [2.414, 10.739, 15.461], [6.938, 8.895, 16.076], [5.162, 10.155, 17.589], [9.413, 9.38, 15.534], [0.746, 6.008, 19.978], [5.708, 10.226, 20.446], [0.072, 2.36, 12.254]]}, "run_times": ["melt and quench of 2 cells with the learned potential PET-MAD, 64 runs (173 atoms): 3,516 to 6,441 s each on 4 vCPUs (AMD EPYC).", "r²SCAN relaxation, 128 runs (173 atoms): 107 to 1,546 s each on 16 vCPUs (AMD EPYC, Intel Xeon).", "HSE06 single point, 4 runs (173 atoms): 647 to 3,188 s each on 16 vCPUs (AMD EPYC, Intel Xeon)."]}